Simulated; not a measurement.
{"what": "The least recoil energy that knocks W off a surface, as in sputtering and in the ion step of plasma atomic layer etching", "surface": "bare W(110), then modified (added O: 4 in the cell, or 4.7 per nm²)", "kick": "It's given to the W atom, along the outward normal.", "series": "Other records change the material, its ending, the modifier, its coverage, the kicked atoms or the angle.", "method": "Born–Oppenheimer molecular dynamics in plane-wave PAW DFT, with r²SCAN in VASP, a cutoff of 400 eV and no dipole correction. It has a shifted 2×2 mesh, Gaussian smearing of 0.2 eV, whose free energy it follows, and the PAW files O and W.", "search": "The kicked atoms are given one common velocity, and the rest start still, at 0 K. Velocity Verlet moves them on VASP's forces, with no thermostat and a time step that keeps each move under about 0.1 Å. As bonds stretch, the electrons are solved again from spin-polarised starts, and a lower state is taken. A trial near the threshold then goes back to about where that state became the lower. The energy that it still gains is added to the outward motion of the kicked atoms and their ligands. A trial ends once the leading atom has turned back, or has come clear, with whatever it carries, by 2.5 Å more than the covalent radii's sum and at least 4 Å, or by 0.8 Å less once it's over the whole slab and pulled by under 0.2 eV/Å. One that does neither in 1.6 ps or 700 steps, or that nears the slab's next image, counts as not leaving. One that is clear counts as leaving if it has energy to spare. That is its kinetic energy along the normal, less the binding that remains and the numerical drift of the total energy, of which a hot molecule, or one with atoms that weren't kicked, is charged only its rise's share. The binding comes from the slab and the fragment calculated apart, each neutral and as it stands. Kicks are tried until one that takes it off and one that doesn't lie within 6%. That assumes that a stronger kick never does less, which can fail where the atom runs into others or can take them with it. Where that seemed likely, a weaker kick was tried too.", "limits": "This is one site and one direction, and counts only the first flight. What leaves is taken to be neutral, and the electrons stay in their lowest state that was found. Their total spin is free to change, which a real flight may be too quick for, and would then cost more. There are no vibrations, which would spread the threshold, and no spin–orbit coupling, which would lower it for a heavy open-shell atom. It isn't the ion energy at which sputtering begins, since an ion passes on only part of its energy, and that has to be turned outwards.", "check_against_measurements": "Three thresholds in r²SCAN were checked against electron-beam damage. A threshold's largest part is the energy to free an atom, which was checked by 24 elements' cohesive energies, without zero-point or spin–orbit terms. In r²SCAN those are a mean of 0.36 eV (6%) off, and the differences between elements 0.51 eV (25%), of which 94% have the right sign. The three thresholds meet the marks that were set beforehand, but those differences miss theirs, of 20%, so a comparison between elemental solids is rough. W's own cohesive energy is 8.06 eV, 9.4% under the measured one (Kittel, 2005). Its bonds to other elements weren't checked.", "slab": "W₆₀O₄, over 85 Å². The slab was cut from the bulk crystal, with 5 atomic layers. The lowest 2 are held at the bulk's places. The modified layer is the lowest, in r²SCAN+rVV10 in our DFT code, of those that learned potentials proposed after 7,914 trial structures. A plasma leaves a layer that is less ordered, and often thicker. Its lattice is r²SCAN+rVV10's, from our DFT code. Its free atoms were relaxed in r²SCAN in VASP, to a largest force of 0.03 eV/Å.", "threshold_in_r²SCAN": {"eV": 12.2, "between_eV": [11.92, 12.58], "found": "as the middle of those two kicks, to within 2.7%", "the_W_leaves_just_above_it_as": "W", "ratio_to_the_frozen_removal_energy": 1.12}, "the_kicked_atoms": {"about": "In r²SCAN, before the kick. Bonds are judged by distance, up to 1.25 times the covalent radii's sum, but none is counted between a compound's cations, and only one for an H on a non-metal. Bader's charges scatter by about 0.1 e between like atoms.", "kicked_mass_Da": 183.8, "depth_of_the_W_under_the_highest_atom_Å": 1.15, "bonds_to_the_rest_Å": {"W–W": [2.68, 2.71, 2.72, 2.75, 2.79, 2.86, 3.12, 3.13, 3.14, 3.2], "W–O": [2.08, 2.11]}, "in_the_way": "Going straight, a kicked W would pass 1.73 Å from O 62. They're 2.08 Å apart at rest, and their covalent radii sum to 2.28. So it probably has to squeeze past, and the threshold may not be a measure of its bonds alone.", "Bader_charges_e": {"the_kicked_W": 0.52, "mean_of_the_atoms_that_hold_it": {"O": -1.05, "W": 0.21}}}, "frozen_removal_energy": {"about": "The energy to take the kicked atoms far away with every atom frozen, theirs and the slab's, as single points on the r²SCAN structure. The slab and the free atoms are each neutral, and each the lowest that a few starting spins led to. The other methods start from r²SCAN's electronic states, and only rVV10 has long-range dispersion. Nothing relaxes, so it's more than a desorption energy.", "eV": {"r²SCAN": 10.97, "r²SCAN+rVV10": 11.39, "PBEsol": 12.21, "RPBE": 10.0}, "the_methods": "agree that it costs energy", "spread_eV": 2.22, "spread_%_of_r²SCAN's": 20.2, "moments_in_r²SCAN_μB": {"free W": 6, "the slab that is left": 0.0}, "note": "That is r²SCAN's lowest state of the free atom, but the real one's has 4 unpaired electrons, by ASE's table."}, "trials_in_r²SCAN": [{"kick_eV": 11.92, "outcome": "the W turned back", "after_fs": 312, "steps_calculated": 110, "highest_rise_Å": 3.75, "gained_by_changes_of_spin_state_eV": 0.02, "drift_of_the_total_energy_%_of_the_kick": 0.2}, {"kick_eV": 12.58, "outcome": "W leaves", "after_fs": 308, "steps_calculated": 109, "highest_rise_Å": 4.75, "kinetic_energy_along_the_normal_eV": 0.39, "binding_that_remains_eV": 0.15, "spare_eV": 0.23, "gained_by_changes_of_spin_state_eV": 0.02, "drift_of_the_total_energy_%_of_the_kick": 0.1}, {"kick_eV": 13.27, "outcome": "W leaves", "after_fs": 244, "steps_calculated": 88, "highest_rise_Å": 4.77, "kinetic_energy_along_the_normal_eV": 1.12, "binding_that_remains_eV": 0.14, "spare_eV": 0.96, "gained_by_changes_of_spin_state_eV": 0.02, "drift_of_the_total_energy_%_of_the_kick": 0.1}, {"kick_eV": 15.66, "outcome": "W leaves", "after_fs": 191, "steps_calculated": 68, "highest_rise_Å": 5.02, "kinetic_energy_along_the_normal_eV": 3.48, "binding_that_remains_eV": 0.17, "spare_eV": 3.27, "gained_by_changes_of_spin_state_eV": 0.12, "drift_of_the_total_energy_%_of_the_kick": 0.3}], "the_slowest_flight_that_left": {"about": "In r²SCAN, after the kick of 12.58 eV. The rise, the kinetic energy and the pull are along the normal, for the centre of mass of the kicked atoms with any ligands that hung on them, less any that have broken away. Their moment is that within the PAW spheres, which hold only part of it.", "columns": ["fs", "rise_Å", "kinetic_energy_eV", "the_cell's_potential_energy_eV", "pull_back_eV_per_Å", "moment_μB"], "rows": [[15.43, 0.54, 10.74, 1.57, 4.97, 0.0], [32.27, 1.08, 8.73, 3.33, 2.67, 1.11], [47.24, 1.52, 7.55, 4.71, 3.01, 2.22], [68.24, 2.07, 5.64, 6.14, 3.43, 2.84], [89.24, 2.54, 4.18, 7.62, 3.23, 3.31], [116.24, 3.04, 2.38, 9.44, 3.43, 3.8], [152.23, 3.52, 1.19, 10.46, 1.76, 4.22], [206.23, 4.02, 0.66, 10.17, 0.65, 4.45], [272.23, 4.51, 0.44, 10.82, 0.28, 4.51]], "hardest_pull_eV_per_Å": 4.97, "at_a_rise_of_Å": 0.54, "as_W_comes_clear": {"angle_from_the_normal_deg": 39, "kinetic_energy_of_its_sideways_motion_eV": 0.25, "kinetic_energy_of_the_slab_eV": 1.02, "largest_move_of_an_atom_of_the_slab_Å": 0.9}}, "least_energy_of_a_particle_that_could_give_the_kick": {"about": "By the kinematics of one elastic head-on collision, from the r²SCAN threshold. They hold only for one direct hit from behind the atom, as by an electron that has crossed a thin foil, and aren't thresholds for a plasma's ions.", "an_ion_eV": {"He": 147.0, "Ne": 34.4, "Ar": 20.9, "Kr": 14.2, "Xe": 12.6}, "an_electron_keV": 634.0}, "tests_of_the_method": {"The frozen removal energy in r²SCAN on a shifted 4×4 mesh": {"eV": 11.07, "difference_eV": 0.09, "difference_%": 0.8}}, "structure": {"about": "In Å, with atoms counted from 0.", "cell": [[10.485, 0.0, 0.0], [-3.813, 8.088, 0.0], [0.0, 0.0, 24.1]], "symbols": ["W", "W", "W", "W", "W", "W", "W", "W", "W", "W", "W", "W", "W", "W", "W", "W", "W", "W", "W", "W", "W", "W", "W", "W", "W", "W", "W", "W", "W", "W", "W", "W", "W", "W", "W", "W", "W", "W", "W", "W", "W", "W", "W", "W", "W", "W", "W", "W", "W", "W", "W", "W", "W", "W", "W", "W", "W", "W", "W", "W", "O", "O", "O", "O"], "positions": [[-0.477, 4.718, 2.0], [0.0, 7.414, 2.0], [1.43, 0.674, 2.0], [1.906, 3.37, 2.0], [2.383, 6.066, 2.0], [4.289, 2.022, 2.0], [4.766, 4.718, 2.0], [5.242, 7.414, 2.0], [6.672, 0.674, 2.0], [7.149, 3.37, 2.0], [-2.86, 6.066, 2.0], [-0.953, 2.022, 2.0], [0.953, 5.392, 4.235], [5.242, 0.0, 4.235], [2.86, 1.348, 4.235], [3.336, 4.044, 4.235], [3.813, 6.74, 4.235], [5.719, 2.696, 4.235], [6.196, 5.392, 4.235], [0.0, 0.0, 4.235], [8.102, 1.348, 4.235], [-1.906, 4.044, 4.235], [-1.43, 6.74, 4.235], [0.477, 2.696, 4.235], [2.387, 6.067, 6.475], [6.671, 0.681, 6.466], [4.288, 2.017, 6.478], [4.774, 4.706, 6.461], [5.242, 7.412, 6.47], [7.154, 3.369, 6.472], [-2.858, 6.078, 6.463], [1.434, 0.678, 6.473], [-0.949, 2.009, 6.459], [-0.478, 4.713, 6.471], [0.007, 7.403, 6.456], [1.905, 3.378, 6.467], [3.823, 6.724, 8.67], [8.113, 1.333, 8.727], [5.73, 2.672, 8.721], [6.196, 5.383, 8.715], [0.006, -0.011, 8.703], [-1.904, 4.019, 8.662], [-1.422, 6.729, 8.703], [2.868, 1.323, 8.678], [0.47, 2.689, 8.721], [0.947, 5.383, 8.71], [5.243, -0.014, 8.737], [3.35, 4.037, 8.71], [5.239, 7.408, 10.921], [-0.987, 2.088, 10.867], [7.168, 3.353, 10.92], [-2.77, 5.959, 10.781], [1.44, 0.651, 10.916], [-0.472, 4.709, 10.922], [-0.018, 7.459, 10.947], [4.262, 2.053, 10.929], [1.96, 3.259, 10.804], [2.429, 5.976, 10.896], [6.697, 0.5, 10.883], [4.763, 4.778, 10.862], [0.761, 5.857, 12.08], [5.485, 3.273, 12.064], [1.232, 8.659, 12.095], [-0.256, 0.524, 12.06]], "held_atoms": [0, 1, 2, 3, 4, 5, 6, 7, 8, 9, 10, 11, 12, 13, 14, 15, 16, 17, 18, 19, 20, 21, 22, 23], "kicked_atoms": [54], "direction_of_the_kick": [0, 0, 1], "moves_of_over_0.2_Å_by_the_end_of_the_trial_at_12.58_eV": {"W 50": [-0.12, -0.04, 0.17], "W 52": [-0.24, 0.07, -0.08], "W 54": [0.17, 1.01, 4.75], "W 56": [-0.08, 0.04, 0.19], "O 60": [0.32, -0.83, -0.11], "O 62": [0.31, 0.29, -0.11]}}, "run_times": ["r²SCAN relaxation in VASP (64 atoms): 1,601 s on 32 vCPUs (AMD EPYC).", "single point in VASP (r²SCAN), 7 runs (63 to 64 atoms): 247 to 987 s each on 32 vCPUs (AMD EPYC, Intel Xeon).", "single points of a free atom or molecule in VASP, in several spin states (r²SCAN) (1 atoms): 588 s on 16 vCPUs (AMD EPYC).", "a leg of a r²SCAN trajectory in VASP, 15 runs (64 atoms): 2,145 to 4,702 s each on 32 vCPUs (AMD EPYC, Intel Xeon).", "single points in VASP (r²SCAN, r²SCAN+rVV10, PBEsol, RPBE), 2 runs (63 to 64 atoms): 336 to 664 s each on 32 vCPUs (AMD EPYC, Intel Xeon).", "single points of a free atom or molecule in VASP, in several spin states (r²SCAN, r²SCAN+rVV10, PBEsol, RPBE) (1 atoms): 1,094 s on 16 vCPUs (AMD EPYC).", "r²SCAN single point in VASP, with Bader's charges by critic2 (64 atoms): 307 s on 32 vCPUs (AMD EPYC)."]}